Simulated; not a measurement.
{"formula": "FrAg2CuSe2", "space_group": "C2/m", "property": "spin–orbit splittings at the band edges", "method": {"name": "r²SCAN with spin–orbit coupling", "program": "dft", "known_error": "In our tests on 11 semiconductors with no atom heavier than tellurium, r²SCAN's split-off energies were typically 5% under the measured ones (in Carrier and Wei, arXiv:cond-mat/0403409), while its gaps are usually too narrow, and its spin splittings have had only one test against measurement (Sakano et al., arXiv:1205.3005)."}, "notes": ["The bands, and so the gap, were made self-consistent with spin–orbit coupling, with no atom moved.", "The crystal has an inversion, which with time reversal keeps every level twofold, so no band's spins are split.", "Coordinates of k are in the reciprocal axes of the conventional cell.", "The remaining notes are on the crystal's structure and ground state.", "Nearly all the compounds of Fr from which the hull is built are copies of like elements' compounds, so a missing competing phase is likelier than usual.", "r²SCAN+rVV10 puts Cu's and Ag's filled d levels too high, so such a compound's gap is typically 0.6 to 1.1 eV too narrow, and can close."], "values": {"r²SCAN_gap_without_the_coupling_eV": 1.95, "r²SCAN_gap_with_the_coupling_eV": 1.91, "valence_top_at": "zone-boundary point k = (0, 0, 0.5)", "conduction_bottom_at": "zone-boundary point k = (1, 0, 0)", "valence_spin_splitting_meV": 0, "valence_spin_splitting_coefficient_α_eV_Å": 0, "conduction_spin_splitting_meV": 0, "conduction_spin_splitting_coefficient_α_eV_Å": 0}, "structure": {"cell": {"a": 9.537, "b": 5.964, "c": 6.714, "beta": 90.82}, "sites": [["Fr", "2a", 0, 0, 0], ["Ag", "4f", 0.25, 0.25, 0.5], ["Cu", "2d", 0, 0.5, 0.5], ["Se", "4i", 0.3496, 0, 0.2361]], "relaxed_in": "r²SCAN+rVV10", "starting_structure": "a guess, made by putting other elements into another crystal's structure, with its cell estimated from like compounds, by learned potentials and a fit to DFT's volumes"}, "ground_state": {"method": "r²SCAN+rVV10", "program": "dft", "energy_above_hull_meV_per_atom": 63, "magnetic_order": "none"}, "notes_on_the_results": {"notes": ["Without the coupling, neither edge is a threefold level that lies clear of the other bands, so no split-off energy is given."]}, "run_times": {"this_property": ["r²SCAN single point, 2 runs (6 atoms): 18 s (48 k-points) and 50 s (192 k-points) on 4 vCPUs (Intel Xeon).", "r²SCAN single point with band energies, 2 runs (6 atoms, 48 k-points): 23 s (bands at 22 k-points) and 46 s (bands at 104 k-points) on 4 vCPUs (Intel Xeon).", "r²SCAN+SOC single point with band energies (6 atoms, 48 k-points, with a search for the band edges over many further k-points): 2.0 min on 16 vCPUs (Intel Xeon).", "Together these used 42 vCPU-minutes."]}}